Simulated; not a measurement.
{"material": "Fm-3m Rh(100) on Pa-3 CoS₂(100)", "family": "joints between two conductors", "design": {"substrate": "CoS2", "film": "Rh", "fit": 1}, "method": "One abrupt interface between two stoichiometric slabs in vacuum, at 0 K, with the film strained to the substrate. Indices are on the axes of each space group's standard setting. Each crystal was relaxed beforehand in r²SCAN+rVV10 in VASP. The learned potential PET-MAD ranked its faces and endings, and with D3 chose the arrangement, and but for magnetic metals and some other magnets set the film's thinning and inner displacements and each slab's far face, which DFT holds as they are. r²SCAN+rVV10 in our DFT code (PAW, 480 eV, dipole correction) relaxed up to 6 Å on each side of the interface, and the same atoms of each slab alone, for up to three pairs of endings. The values are those of the pair with the highest work of separation less the cost of its two cuts, which is the potential's less what the bare slabs gain in DFT.", "check_against_measurements": {"summary": "The works were compared with published values for 30 pairs. The 6 pairs of solid elements, whose values rest on estimated surface energies, were 0.27 J/m² off (root mean square), but the 24 of a metal on a carbide, nitride or boride, mostly measured as liquid drops and then raised by 28% (the median by which the solid metals' calculated surface energies exceed their liquids' measured surface tensions), were 1.3 J/m² too high on average, and their differences hardly beat predicting none (1.15 against 1.26 J/m²). The work functions of 41 faces, nearly all of elements, were 0.31 eV off, and 0.11 eV too low on average. Works between other compounds, and the distance, are unchecked. About a fifth of the library was added after this comparison: most of its magnets, ordered alloys and semimetals, every crystal of over 24 atoms, and those with Pr, Nd or a noble gas.", "properties": {"work of separation": {"bar": "missed, with an error in a change of 1.18 J/m², against a bar of 0.45 and 1.44 for predicting no change", "least_change_taken_as_resolved": "1.45 J/m²"}, "contact potential": {"bar": "missed, with an error in a change of 0.41 eV, against a bar of 0.30 and 0.82 for predicting no change", "least_change_taken_as_resolved": "0.45 eV"}}}, "warnings": ["r²SCAN often makes a magnetic metal's moments too large, as it may CoS₂'s.", "Nothing tests how far the two crystals would react in time, or whether this interface could be grown. Other faces, endings or oxygen contents can give very different values."], "caution": "Some of these results are doubtful; see the notes after them.", "substrate": {"formula": "CoS2", "space_group": "Pa-3", "lattice_lengths_A": [5.504, 5.504, 5.504], "face": "(100)", "cells_in_the_ending": 1, "outer_planes_before_relaxing": "S₂, Co₂ at 0.6 Å, S₂ at 1.2 Å, S₂ at 2.8 Å", "on_the_relaxed_bare_face": "each element's outermost atom lies at a depth of 0.0 Å for S and 0.7 Å for Co", "bare_work_function_eV": 4.79}, "film": {"formula": "Rh", "space_group": "Fm-3m", "lattice_lengths_A": [3.795, 3.795, 3.795], "face": "(100)", "cells_in_the_ending": 1, "outer_planes_before_relaxing": "Rh, Rh at 1.9 Å", "note": "The lattice lengths are the unstrained crystal's, and the bare levels the strained film's.", "bare_work_function_eV": 5.18}, "fit": "4 cells of Rh(100) on 1 of CoS₂(100), with [01-1] along [010], in 30.3 Å² and 58 atoms; the film is strained by +2.6% and +2.6% in the plane and −2.2% along its normal", "values": {"work_of_separation_J_per_m2": 2.6, "shortest_distance_across_A": 2.24, "contact_potential_eV": 0.39}, "standard_errors": {}, "definitions": {"work_of_separation_J_per_m2": "The energy to part the interface into two relaxed slabs, with the film still strained.", "shortest_distance_across_A": "The shortest distance between an atom of the substrate and one of the film.", "contact_potential_eV": "The film's work function less the substrate's, on the bare faces that join."}, "search": ["the learned potential PET-MAD, with D3's dispersion, relaxed 32 placings, and has a work of separation of 2.79 J/m² for this one", "CoS₂ ends, before relaxing and in one cell of its face, in S₂, Co₂ at 0.6 Å, S₂ at 1.2 Å, S₂ at 2.8 Å", "the potential has no spin, and was given Ni in place of Co", "in the search, magnetic CoS₂ kept its bulk's structure throughout"], "other_endings": [], "bonding": "shortest distance across 2.24 Å (Rh–S, the film's atom first); contacts within 1.17 times their covalent radii and 0.7 Å of both atoms' shortest: Rh–S 19.8 per nm² at 2.24–2.76 Å, Rh–Co 13.2 per nm² at 2.65–3.01 Å", "magnetism": ["bulk CoS₂ is ferromagnetic, with 1.0 µB on Co and 1.0 µB for each formula unit, which came lowest from 6 collinear starts in VASP's r²SCAN before it was relaxed, by 59 meV for each magnetic atom; longer and non-collinear orders weren't tried, and the real crystal's may differ", "in our DFT code's spheres, which differ from VASP's, its magnetic atoms nearest the interface have 0.4 µB on Co, against 1.0 µB on Co at the bare face; inside the slab they have 1.0 µB on Co", "with spins started as in the bulk, the joined cell has 8.3 µB, and its parts 10.0"], "moments_of_the_structures_atoms_bohr_magnetons": [-0.05, -0.05, 1.11, 1.11, -0.04, -0.04, 0.01, 0.01, 0.97, 0.97, -0.02, -0.02, -0.01, -0.01, 1.03, 1.03, -0.01, -0.01, -0.01, -0.01, 0.97, 0.97, -0.01, -0.01, -0.04, -0.04, 0.43, 0.43, -0.02, -0.02, 0.08, 0.04, -0.01, 0.04, 0.01, -0.06, -0.12, 0.08, 0.04, -0.01, 0.02, 0.0, -0.12, -0.1, 0.08, 0.04, -0.01, 0.04, 0.0, -0.06, -0.1, 0.08, 0.04, -0.01, 0.02, 0.01, -0.12, -0.12], "structure": {"cell_A": [[5.504, 0.0, 0.0], [0.0, 5.504, 0.0], [0.0, 0.0, 38.4]], "symbols": "S S Co Co S S S S Co Co S S S S Co Co S S S S Co Co S S S S Co Co S S Rh Rh Rh Rh Rh Rh Rh Rh Rh Rh Rh Rh Rh Rh Rh Rh Rh Rh Rh Rh Rh Rh Rh Rh Rh Rh Rh Rh", "substrate_atoms": 30, "positions_from_the_learned_potential_A": [[3.36, 4.9, 6.73], [4.9, 2.15, 6.73], [0.0, 0.0, 7.33], [2.75, 2.75, 7.33], [2.15, 0.6, 7.94], [0.6, 3.36, 7.94], [3.36, 3.36, 9.48], [4.9, 0.6, 9.48], [0.0, 2.75, 10.08], [2.75, 0.0, 10.08], [2.15, 2.15, 10.69], [0.6, 4.9, 10.69], [3.36, 4.9, 12.23], [4.9, 2.15, 12.23], [0.0, 0.0, 12.84], [2.75, 2.75, 12.84], [2.15, 0.6, 13.44], [0.6, 3.36, 13.44], [3.36, 3.36, 14.99], [4.9, 0.6, 14.99], [0.0, 2.75, 15.59], [2.75, 0.0, 15.59], [2.15, 2.15, 16.19], [0.6, 4.9, 16.19], [3.36, 4.9, 17.74], [4.9, 2.15, 17.74], [0.0, 0.0, 18.34], [2.75, 2.75, 18.34], [2.15, 0.6, 18.94], [0.6, 3.36, 18.94], [0.0, 4.59, 31.67], [4.13, 0.46, 29.93], [2.75, 1.84, 28.07], [4.13, 0.46, 26.22], [2.75, 1.85, 24.37], [4.13, 0.47, 22.54], [2.79, 1.84, 20.74], [2.76, 4.59, 31.67], [1.38, 0.46, 29.93], [0.0, 1.84, 28.07], [1.38, 0.46, 26.22], [0.0, 1.83, 24.37], [1.38, 0.46, 22.54], [0.02, 1.83, 20.65], [0.0, 1.84, 31.67], [4.13, 3.22, 29.93], [2.75, 4.59, 28.07], [4.13, 3.22, 26.22], [2.75, 4.59, 24.37], [4.12, 3.22, 22.54], [2.74, 4.58, 20.65], [2.76, 1.84, 31.67], [1.38, 3.22, 29.93], [0.0, 4.59, 28.07], [1.38, 3.22, 26.22], [0.01, 4.6, 24.37], [1.38, 3.21, 22.54], [5.47, 4.59, 20.74]], "relaxed_positions_A": [[3.36, 4.9, 6.73], [4.9, 2.15, 6.73], [0.0, 0.0, 7.33], [2.75, 2.75, 7.33], [2.15, 0.6, 7.94], [0.6, 3.36, 7.94], [3.36, 3.36, 9.48], [4.9, 0.6, 9.48], [0.0, 2.75, 10.08], [2.75, 0.0, 10.08], [2.15, 2.15, 10.69], [0.6, 4.9, 10.69], [3.36, 4.9, 12.23], [4.9, 2.15, 12.23], [0.0, 0.0, 12.84], [2.75, 2.75, 12.84], [2.15, 0.6, 13.44], [0.6, 3.36, 13.44], [3.36, 3.35, 14.98], [4.9, 0.6, 14.98], [-0.02, 2.72, 15.59], [2.77, -0.03, 15.59], [2.12, 2.13, 16.19], [0.63, 4.88, 16.2], [3.44, 4.84, 17.74], [4.81, 2.08, 17.74], [0.01, -0.01, 18.23], [2.74, 2.74, 18.24], [1.98, 0.71, 19.02], [0.76, 3.46, 19.02], [0.01, 4.61, 31.67], [4.13, 0.48, 29.93], [2.75, 1.86, 28.07], [4.13, 0.49, 26.22], [2.75, 1.87, 24.37], [4.13, 0.49, 22.54], [2.83, 1.89, 20.74], [2.76, 4.61, 31.67], [1.38, 0.48, 29.93], [0.0, 1.86, 28.07], [1.38, 0.49, 26.22], [0.01, 1.86, 24.36], [1.37, 0.48, 22.53], [0.05, 1.84, 20.6], [0.01, 1.86, 31.67], [4.13, 3.24, 29.93], [2.75, 4.61, 28.07], [4.13, 3.24, 26.22], [2.75, 4.62, 24.36], [4.13, 3.25, 22.54], [2.71, 4.6, 20.6], [2.76, 1.86, 31.67], [1.38, 3.24, 29.93], [0.0, 4.61, 28.07], [1.38, 3.24, 26.22], [0.01, 4.62, 24.37], [1.38, 3.23, 22.53], [5.44, 4.64, 20.74]], "largest_force_eV_per_A": 0.073}, "notes_on_the_results": {"warnings": ["Of CoS₂'s 10 moments, 2 collapsed in the joined cell. No other order was tried, and the values belong to those states."]}, "run_times": ["structure search with the learned potential PET-MAD and D3 (58 atoms): 84 s on 16 vCPUs (AMD EPYC).", "r²SCAN+rVV10 relaxation of a slab in our DFT code, 3 runs (28 to 58 atoms): 41 to 618 s each on 16 vCPUs (AMD EPYC).", "r²SCAN+rVV10 single point of a slab in our DFT code, 3 runs (28 to 58 atoms): 26 to 302 s each on 16 vCPUs (AMD EPYC)."]}